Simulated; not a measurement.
{"formula": "Si3P4", "space_group": "P-43m", "property": "spin–orbit splittings at the band edges", "method": {"name": "r²SCAN with spin–orbit coupling", "program": "dft", "known_error": "In our tests on 11 semiconductors with no atom heavier than tellurium, r²SCAN's split-off energies were typically 5% under the measured ones (in Carrier and Wei, arXiv:cond-mat/0403409), while its gaps are usually too narrow, and its spin splittings have had only one test against measurement (Sakano et al., arXiv:1205.3005)."}, "notes": ["The bands, and so the gap, were made self-consistent with spin–orbit coupling, with no atom moved."], "structure": {"cell": {"a": 5.083}, "sites": [["Si", "3c", 0, 0.5, 0.5], ["P", "4e", 0.2274, 0.2274, 0.2274]], "relaxed_in": "r²SCAN", "starting_structure": "a calculated one from the Alexandria database"}, "values": {"r²SCAN_gap_without_the_coupling_eV": 0.61, "r²SCAN_gap_with_the_coupling_eV": 0.6, "valence_top_at": "R", "conduction_bottom_at": "Γ", "valence_split_off_energy_eV": 0.019, "valence_spin_splitting_meV": 0, "conduction_spin_splitting_meV": 0}, "ground_state": {"method": "r²SCAN", "program": "dft", "energy_above_hull_meV_per_atom": 31, "magnetic_order": "none"}, "notes_on_the_results": {"notes": ["Without the coupling, the valence edge at R is a threefold level. With it, the edge there is fourfold, counting spins, and a twofold level lies 19 meV lower, which is the split-off energy.", "Without the coupling, the conduction edge isn't a threefold level that lies clear of the other bands, so it gets no split-off energy.", "Spins at the valence edge: the band's two branches lie within 1 meV of each other. At R the level is fourfold, or nearly, so no one linear coefficient describes it.", "Spins at the conduction edge: the band's two branches lie within 1 meV of each other. At Γ the level is fourfold, or nearly, so no one linear coefficient describes it.", "The remaining notes are on the crystal's structure and ground state.", "At its size, the gap in r²SCAN is typically 20 to 40% too narrow, by our tests, and can be under half the real one."]}, "run_times": {"this_property": ["r²SCAN+SOC single point with band energies (7 atoms, 108 k-points, with a search for the band edges over many further k-points): 8 s on 16 vCPUs (AMD EPYC)."]}}